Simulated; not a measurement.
{"title": "Electromigration: the electrons' wind on Pd as it jumps into a vacancy of PdSi", "method": "Plane-wave PAW DFT, at 570 eV with a Fermi–Dirac smearing of 0.1 eV and no spin–orbit coupling, in a cell of 128 sites at the cold lattice. r²SCAN relaxed this named jump's ends, from shaken starts, and its path, by a nudged elastic band of five images that also tried three routes to the side, and searched its start and top for lower electronic states. Other routes through the crystal weren't searched here. On a spline through that band, and with no further relaxation, 11 images gave self-consistent Hamiltonians on 4×4×4 k-points, which the program projected on s, p and d orbitals on 2×2×2. The highest energy is that of a parabola through the top three. The wind is from our own script, and not from that program. It sets each Hamiltonian into the infinite crystal, solves for the scattered waves at the Fermi level (broadened by 0.06 eV) to all orders, fills them as a current would with one relaxation time for all, and sums their work on the atom and its yielding neighbours. Between images it interpolates the Hamiltonians by a cubic, and takes more points of that wherever the force peaks. PBEsol, RPBE and LAK take the same path, scaled to each one's own volume of the crystal, and start from the same spin state. This is a jump in the bulk, whereas atoms in a thin line mostly move along its boundaries and faces. LAK's energies aren't given.", "our tests": "From cells of 64 sites to ones of 108 or 125, r²SCAN's K changed by 1 to 11% for the own atoms of Al, Cu and Mo, by 9 µΩ·cm (over half of a value near zero) for Rh's, and by 40% for Ni in NiAl. From about 100 sites to twice as many, it changed by 7% for that jump and by 4% for one of Al in CuAl2. Twice as many images changed it by 2% or less for Mn in Cu and Nb in Al3Nb, by 3 and 12 µΩ·cm (17% and nearly all, of values near zero) for Ir in IrAl and Rh in RhSi, and by 6 to 48% for Co in Cu, Rh, Ir, W and Co2Si, whose electronic state seems to switch on the way. A band of 11 images changed it by at most 5% in five crooked jumps, and twice the broadening raised Mo's by 11%. On unrelaxed jumps in PBEsol, a rough second route through the program's own linear response gave the force at the top within about 15% in Cu and Al and 35% in Mo. The single relaxation time is untested, and matters most where electrons and holes nearly cancel.", "lab check": "This method missed its lab check. Against 14 firmly measured effective charges times resistivities, nearly all in noble or simple metals, the main method had the wrong sign in 1 (sodium, whose cold cell distorted), and erred by a factor of 1.7 on average, with a wrong sign counted as tenfold. Against 14 less certain ones it had the wrong sign in 4, and the factor was 3.3. In transition metals its sign was wrong in 3 of 4. Most measurements include the direct force, and laboratories differ severalfold. We found none for Ru, Mo, Rh, Ir, W or a compound.", "host": {"formula": "PdSi", "structure": "MnP type", "space group": "Pnma (62)", "a, b and c in r²SCAN, Å": [5.583, 3.447, 6.136]}, "jump": {"sites": "from the Pd site to another", "length, Å": 2.88, "in units of a, b and c": [-0.5, 0.0, 0.12], "its path, in r²SCAN": "With its copies this jump leads only along chains. By itself it then carries matter only that way, so K along the jump needn't be that of the drift."}, "result": {"about": "K is the current's work over the whole jump, divided by the jump's length, the charge e and the current density. It's negative where the atom is pushed along the electrons' flow, towards the anode, and K over the metal's resistivity is the wind's part of this jump's effective charge Z*. The field's direct force isn't in it. An element's measured Z* combines all the jumps that carry it through the crystal, and a solute's also has the flow of vacancies around it.", "the wind's coefficient K, in µΩ·cm, for a current along the jump": {"r²SCAN": -148, "PBEsol": -169, "RPBE": -170, "LAK": -132}, "K with the Fermi level 0.05 eV lower and higher, in r²SCAN": [-148, -149], "direction": "As calculated, with the current along the jump, the wind pushes it along the electrons' flow in each method, and their range is 25% of their mean. K's real sign may be the opposite, since this method often had the wrong sign against the few, uncertain measurements in transition metals.", "K for other currents, over the jump's length in their direction, in r²SCAN": {"along a": -118}, "the size of its mean force at 10 MA/cm², in r²SCAN, eV/µm": 0.15, "the highest energy over the start, with no current, eV": {"r²SCAN": 2.28, "PBEsol": 2.37, "RPBE": 2.02}, "rates": {"about": "The common logarithm of (kT/h) exp(−E/kT), per second, for this jump once the vacancy is there, with the highest energy as E. The prefactor is assumed, so it may be a power of ten or two off. In our tests, larger cells changed such barriers by up to 7%, or by up to about 2.5 powers of ten at 105 °C.", "105 °C": {"r²SCAN": -17.5, "PBEsol": -18.7, "RPBE": -14.0}, "400 °C": {"r²SCAN": -3.9, "PBEsol": -4.6, "RPBE": -2.0}}}, "along the path, in r²SCAN": {"the atom's progress along the jump at each image, Å": [0.04, 0.23, 0.49, 0.82, 1.16, 1.5, 1.85, 2.2, 2.51, 2.72, 2.86], "energy at each image, eV": [0.0, 0.2, 0.77, 1.53, 2.14, 2.25, 1.77, 1.13, 0.54, 0.14, 0.0], "K in each stretch between images, µΩ·cm": [-18, 132, 36, -372, -521, -455, -254, 140, 195, -35], "its nearest atoms in r²SCAN, Å": {"at the start": ["1 Si at 2.39", "2 Si at 2.42", "1 Si at 2.51", "1 Si at 2.62", "1 Si at 2.63"], "at the top": ["1 Si at 2.30", "1 Si at 2.31", "1 Si at 2.32", "1 Si at 2.63"]}, "the whole defect's resistivity, µΩ·cm per at.%": {"by our script, with Ziman's formula, along the jump": {"at the start": 16.6, "at the middle image": 24.6}, "at the start, as a mean over directions": {"by that formula": 19.0, "by the program's own solver, in r²SCAN": 17.7}}}, "series": ["The electrons' wind on the host atoms in conductors for wiring"], "structures, in r²SCAN": {"crystal": {"primitive vectors, Å": [[0.0, -3.4474, 0.0], [-5.5831, 0.0, 0.0], [0.0, 0.0, -6.136]], "atoms, Å": ["Si -4.6011 -2.5855 -2.626", "Si -0.982 -0.8618 -3.51", "Si -1.8096 -2.5855 -0.442", "Si -3.7735 -0.8618 -5.6939", "Pd -5.5667 -2.5855 -4.9632", "Pd -0.0164 -0.8618 -1.1728", "Pd -2.7752 -2.5855 -4.2407", "Pd -2.8079 -0.8618 -1.8952"], "supercell, in primitive vectors": [[-2, 2, 0], [-2, -2, 0], [-2, 0, 2]]}, "the jump's two sites, Å": [[-5.5667, -2.5855, -4.9632], [-8.3583, -2.5855, -4.2407]], "the atom and its nearest at the start, from its first site": ["Pd -0.03 0 0.042", "Si -1.951 0.001 -1.383", "Si -1.029 1.716 1.424", "Si -1.028 -1.716 1.424", "Si 0.959 0.001 2.345", "Si 1.788 -1.726 -0.734", "Si 1.789 1.728 -0.732", "Pd 2.773 0 0.717", "Pd -0.05 -1.705 -2.333", "Pd -0.049 1.708 -2.332", "Pd -0.007 3.462 -0.012", "Pd -0.008 -3.466 -0.013", "Si 0.959 0.001 -3.793", "Si -3.746 -1.556 -0.676", "Si -3.745 1.558 -0.676", "Pd -0.034 -1.728 3.787", "Pd -0.034 1.73 3.787", "Si 3.769 -0.001 -1.618"], "the atom and its nearest at the top, from its first site": ["Pd -1.337 -0.016 0.383", "Si -1.818 0.003 -1.87", "Si -0.959 -1.958 1.586", "Si -0.965 1.938 1.572", "Si 0.7 -0.001 2.048", "Si -3.621 -1.483 -0.688", "Si -3.627 1.491 -0.69", "Pd -0.037 -1.72 -2.351", "Pd -0.035 1.725 -2.352", "Pd -2.843 -1.701 3.1", "Pd -2.844 1.696 3.097", "Pd -2.8 -3.375 0.72", "Pd -2.8 3.378 0.721", "Si 1.772 -1.757 -0.715", "Si -4.549 0.001 2.292", "Si 1.774 1.76 -0.714", "Pd 0.015 -3.502 -0.023", "Pd 0.014 3.496 -0.02", "Si -1.829 -3.465 -1.617"]}, "run_times": ["r²SCAN relaxation of the perfect crystal (8 atoms): 34 s on 8 vCPUs (AMD EPYC).", "r²SCAN relaxations and nudged elastic band in the DFT code (127 atoms): 7,604 s on 16 vCPUs (Intel Xeon 6975P-C).", "r²SCAN single points along a jump, with their models in local orbitals, in the DFT code (127 atoms): 2,867 s on 32 vCPUs (AMD EPYC).", "PBEsol stresses of the perfect crystal, for its volume, in the DFT code (8 atoms): 67 s on 8 vCPUs (Intel Xeon).", "PBEsol single points along a jump, with their models in local orbitals, in the DFT code (127 atoms): 3,201 s on 32 vCPUs (AMD EPYC).", "RPBE stresses of the perfect crystal, for its volume, in the DFT code (8 atoms): 67 s on 8 vCPUs (Intel Xeon).", "RPBE single points along a jump, with their models in local orbitals, in the DFT code (127 atoms): 4,679 s on 32 vCPUs (Intel Xeon).", "LAK stresses of the perfect crystal, for its volume, in the DFT code (8 atoms): 85 s on 8 vCPUs (AMD EPYC).", "LAK single points along a jump, with their models in local orbitals, in the DFT code (127 atoms): 8,999 s on 32 vCPUs (Intel Xeon).", "r²SCAN residual resistivity in the DFT code (127 atoms): 610 s on 16 vCPUs (AMD EPYC 9755)."]}